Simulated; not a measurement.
{"formula": "Pd12Au3Zn", "space_group": "P4/mmm", "property": "magnetic moments under pressure", "method": {"name": "r²SCAN, from cells of slightly less and more volume with the shape and atoms relaxed, at 0 K", "program": "dft", "known_error": "In our tests of r²SCAN on three strongly magnetic metals, the net moment's fall with pressure was within 12% of the measured one in two of them, but three times too small in YFe₂, and in 29 crystals whose d ln m/d ln V was 1 or more, another meta-GGA found no magnetic order in half, and typically differed by a factor of two in the rest."}, "notes": ["The values leave out spin–orbit coupling.", "The remaining notes are on the crystal's structure and ground state.", "r²SCAN can give a metal moments that are too large, or that the real one lacks, and can choose the wrong order."], "caution": "The crystal's structure or ground state is in some doubt; see the notes after the results.", "values": {"log_moment_slope_with_log_volume": null, "hydrostatic_bulk_modulus_GPa": null}, "structure": {"cell": {"a": 3.949, "c": 15.674}, "sites": [["Pd", "1a", 0, 0, 0], ["Pd", "1b", 0, 0, 0.5], ["Pd", "2g", 0, 0, 0.2543], ["Pd", "4i", 0, 0.5, 0.1271], ["Pd", "4i", 0, 0.5, 0.3818], ["Au", "1c", 0.5, 0.5, 0], ["Au", "2h", 0.5, 0.5, 0.2544], ["Zn", "1d", 0.5, 0.5, 0.5]], "relaxed_in": "r²SCAN", "starting_structure": "a calculated one from the Alexandria database"}, "ground_state": {"method": "r²SCAN", "program": "dft", "energy_above_hull_meV_per_atom": 4, "magnetic_order": "ferromagnetic"}, "notes_on_the_results": {"notes": ["The moments end in another state, even with no strain, so the numbers that follow may be far off, and don't count as results. With 2% less and more volume (steps of 0.02 in ln V), and the shape and atoms relaxed, in the same magnetic order, the pressure changes by +3.70 and −3.28 GPa, which is a bulk modulus of 175 GPa. Each 1% of volume changes a by 0.34% and c by 0.33%. The moments are too weak for a slope, at 0.026 μB per atom. From the squeezed cell to the stretched one, the integral of the spin density's size is 0.000, 0.026 and 0.077 μB per atom.", "The remaining notes are on the crystal's structure and ground state.", "The moments vanish in a run with spin–orbit coupling, so the magnetic order that is given may exist only without it."]}, "run_times": {"this_property": ["r²SCAN relaxation in a fixed cell, 10 runs (16 atoms, 392 k-points, spin-polarised): from 33 s (1 step) to 2.1 min (2 steps) on 16 vCPUs, summing to 13 min."]}}